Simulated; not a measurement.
{"formula": "C9H21O4P", "space_group": "P6_3", "property": "electric field gradients and quadrupole couplings", "method": {"name": "r²SCAN+rVV10", "program": "dft", "known_error": "In our tests on 74 crystals, 83 quadrupole couplings of various elements lay typically 10% from the measured ones, and within 25% four times in five, though small ones can be far off."}, "notes": ["The gradients are for atoms at rest. Vzz is the tensor's principal value of largest size. A coupling is the size of eQVzz/h, for the isotope's tabulated quadrupole moment Q (Stone, IAEA, INDC(NDS)-0833, 2021). A site's number counts its element's sites in the structure's order.", "Our tests had no ²H. Where water or a CH₃, NH₃ or NH₄ group turns, a measured coupling is an average, and can be far smaller.", "The remaining notes are on the crystal's structure and ground state.", "In a crystal of molecules, the gap in r²SCAN+rVV10 was typically 35 to 45% narrower than by G₀W₀ in our tests."], "caution": "Some of these results are doubtful; see the notes after them.", "structure": {"cell": {"a": 9.623, "c": 6.914}, "sites": [["C", "6c", 0.0347, 0.3938, 0], ["C", "6c", 0.0616, 0.7803, 0.5647], ["C", "6c", 0.212, 0.4679, 0.0525], ["H", "6c", 0.0153, 0.5388, 0.5695], ["H", "6c", 0.0247, 0.8539, 0.483], ["H", "6c", 0.0196, 0.3992, 0.8439], ["H", "6c", 0.038, 0.7895, 0.7185], ["H", "6c", 0.1326, 0.7381, -0.0009], ["H", "6c", 0.2263, 0.4741, 0.2102], ["H", "6c", 0.2192, 0.4823, 0.6025], ["P", "2b", "1/3", "2/3", 0.9566], ["O", "2b", "1/3", "2/3", 0.7355], ["O", "6c", 0.1546, 0.3828, 0.53]], "relaxed_in": "r²SCAN+rVV10", "starting_structure": "a measured one from the Crystallography Open Database"}, "values": {"sites": {"C1": {"Vzz_1e21_V_per_m2": 0.93, "asymmetry": 0.71}, "C2": {"Vzz_1e21_V_per_m2": 3.39, "asymmetry": 0.2}, "C3": {"Vzz_1e21_V_per_m2": 0.63, "asymmetry": 0.85}, "H1": {"Vzz_1e21_V_per_m2": 2.72, "asymmetry": 0.04, "isotope": "2H", "quadrupole_coupling_size_MHz": 0.188, "highest_NQR_line_MHz": 0.143}, "H2": {"Vzz_1e21_V_per_m2": 2.7, "asymmetry": 0.07, "isotope": "2H", "quadrupole_coupling_size_MHz": 0.187, "highest_NQR_line_MHz": 0.143}, "H3": {"Vzz_1e21_V_per_m2": 2.71, "asymmetry": 0.04, "isotope": "2H", "quadrupole_coupling_size_MHz": 0.187, "highest_NQR_line_MHz": 0.142}, "H4": {"Vzz_1e21_V_per_m2": 2.61, "asymmetry": 0.06, "isotope": "2H", "quadrupole_coupling_size_MHz": 0.18, "highest_NQR_line_MHz": 0.138}, "H5": {"Vzz_1e21_V_per_m2": 2.61, "asymmetry": 0.04, "isotope": "2H", "quadrupole_coupling_size_MHz": 0.181, "highest_NQR_line_MHz": 0.137}, "H6": {"Vzz_1e21_V_per_m2": 2.59, "asymmetry": 0.02, "isotope": "2H", "quadrupole_coupling_size_MHz": 0.179, "highest_NQR_line_MHz": 0.135}, "H7": {"Vzz_1e21_V_per_m2": 3.42, "asymmetry": 0.16, "isotope": "2H", "quadrupole_coupling_size_MHz": 0.236, "highest_NQR_line_MHz": 0.187}, "P": {"Vzz_1e21_V_per_m2": 2.6, "asymmetry": 0.0}, "O1": {"Vzz_1e21_V_per_m2": 8.8, "asymmetry": 0.0, "Vzz_axis": "along c (towards a neighbouring P)", "isotope": "17O", "quadrupole_coupling_size_MHz": 5.44, "highest_NQR_line_MHz": 1.63}, "O2": {"Vzz_1e21_V_per_m2": -16.4, "asymmetry": 0.96, "Vzz_axis": "at 90° to the line to its nearest atom, an H", "isotope": "17O", "quadrupole_coupling_size_MHz": 10.1, "highest_NQR_line_MHz": 2.7}}}, "ground_state": {"method": "r²SCAN+rVV10", "program": "dft", "energy_above_hull_meV_per_atom": 126, "magnetic_order": "none"}, "notes_on_the_results": {"notes": ["By Löwdin's projections, O1's p orbital along the axis of Vzz holds 1.53 electrons, and the two across it 1.78 each on average; O2's p orbital along the axis of Vzz holds 1.91 electrons, and the two across it 1.50 each on average. These counts move charge from anions to cations, so they compare only between sites with like neighbours, and to about 0.03 electron. In our tests such counts followed large changes of a gradient, but not always those of about 10%.", "Where the asymmetry is near 1, Vzz's sign and axis say little.", "The remaining notes are on the crystal's structure and ground state.", "Its volume ends 6% smaller than in the measured structure from which it began. The calculation leaves out thermal and zero-point expansion."]}, "run_times": {"this_property": ["r²SCAN+rVV10 single point with electric field gradients (70 atoms, 96 k-points): 16 s on 16 vCPUs (AMD EPYC).", "r²SCAN+rVV10 single point (70 atoms, 96 k-points): 26 s on 16 vCPUs (AMD EPYC).", "Together these used 11 vCPU-minutes."]}}